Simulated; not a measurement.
{"formula": "CrCo", "space_group": "Pm-3m", "property": "magnetic ground state among collinear orders", "method": {"name": "r²SCAN", "program": "dft", "known_error": "On metals of V to Ni other than oxides and halides in our tests, it told rightly whether a magnet has a net moment or is an antiferromagnet in 82 of 96, made strong magnets' net moments 14% too large on average, and gave moments to 13 of 22 that have no magnetic order. Its competing phases and elements may have used any of our builds. Put on one zero, their energies agreed within 0.13 meV per atom in nine of ten, but about one magnetic run in fifty ended in another state."}, "notes": ["The moments are spins alone, and a site's is that within a sphere whose radius is about 0.4 of its atom's shortest bond.", "The polarisation is averaged over about 0.1 eV.", "Moments that are too large can reverse the polarisation's sign, as they do in iron.", "r²SCAN puts the magnetic metals Cr, Fe and Co too low in energy beside many of their compounds, so one that has been made can seem unstable, most of all where that element is among its competing phases.", "In our tests r²SCAN made most magnetic metals' net moments too large, a few by over half. A weak moment can be several times too large, and even a large one may not be real."], "caution": "Some of these results are doubtful; see the notes after them.", "structure": {"cell": {"a": 2.835}, "sites": [["Cr", "1a", 0, 0, 0], ["Co", "1b", 0.5, 0.5, 0.5]], "relaxed_in": "r²SCAN", "starting_structure": "a calculated one from the Open Quantum Materials Database"}, "values": {"magnetic_order": "ferromagnetic", "kind_of_order_is_decided_in_this_method": true, "net_moment_μB_per_formula_unit": 3.04, "magnetisation_T": 1.56, "site_moments_μB": {"Cr": 1.8, "Co": 1.26}, "spin_polarisation_at_fermi_level_percent": 81, "list_of_orders": [{"order": "parallel spins", "energy_meV_per_magnetic_atom": 0}, {"order": "spins opposed in 1/4 of the Co–Cr pairs at 2.46 Å, 1/3 of the Co–Co pairs at 2.83 Å and half of the Cr–Cr pairs at 4.01 Å (1.5 μB on Co)", "energy_meV_per_magnetic_atom": 39}, {"order": "spins opposed in half of the Co–Cr pairs at 2.46 Å, 2/3 of the Co–Co pairs at 2.83 Å and 2/3 of the Cr–Cr pairs at 4.01 Å (2.3 μB on Cr)", "energy_meV_per_magnetic_atom": 105}, {"order": "Co opposed to Cr (spins opposed in all of the Co–Cr pairs at 2.46 Å, none of the Co–Co pairs at 2.83 Å and none of the Cr–Cr pairs at 4.01 Å) (2.3 μB on Cr)", "energy_meV_per_magnetic_atom": 399}]}, "ground_state": {"method": "r²SCAN", "program": "dft", "energy_above_hull_meV_per_atom": 179}, "notes_on_the_results": {"notes": ["By their coarse meshes of k-points, the list's energies can be several meV off.", "The crystal's relaxation moved far from the starting structure.", "The crystal's relaxation began in space group Pmma with 4 atoms in the primitive cell, and ended within 0.03 Å of the higher symmetry of space group Pm-3m.", "This is the lowest state found from 25 collinear starts. The list's distances and energies, per Cr or Co atom, are from rougher runs with fewer k-points, on the structure relaxed from parallel spins. With the two compared states relaxed and with the full k-points, the best other state lies 22 meV per Cr or Co atom higher. The best other state turns over less often than the simplest orders do, as with two layers up and two down, or unevenly, as with one spin in four. The list leaves out further states.", "The best other state, which lay at +39 meV per Cr or Co atom in the rougher runs, has relaxed into a structure that differs from the ground state's by a strain of up to 2.8% and shifts of up to 0.06 Å. A start with parallel spins that is relaxed from there reaches no clearly lower form."]}}